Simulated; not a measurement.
{"material": "amorphous SiO₂/largely crystalline HfO₂ with an oxide layer of 50% Tm and 50% Zr", "family": "dipole layers between amorphous silica and largely crystalline hafnia", "design": {"dopant": "Tm", "codopant": "Zr", "share": 50}, "added_cations_1e14_per_cm2": {"Tm": 3.63, "Zr": 3.63}, "method": "Learned potentials made this structure. NEP89 quenched the two films, and PET-MAD relaxed them, and then, with every mass set to 25 u, melted the middle of the stack at 5000 K, held it at 3200 K for 4.5 ps, cooled it to 1400 K in 9 ps and then to 100 K, and relaxed it. r²SCAN in our DFT code at 500 eV (PAW, Γ point, dipole correction) then relaxed it for up to 12 steps, towards 0.12 eV/Å. Atoms tagged 0 stayed where the potentials put them, and those tagged 2 moved as one body. The undoped stacks' and crystalline oxides' values were calculated beforehand in our DFT code, with the same PAW files. A threshold shift is the vacuum step of a blank, which is the same stack with a layer of HfO₂, less this stack's. The learned potential is poor for open 4f shells, so it melted Lu in place of Tm, and only the DFT relaxation tells the two apart. There Tm is trivalent, with its 4f electrons held in the core, so their levels are left out of the gap.", "check_against_measurements": "This method missed its check: for six elements, differences between mean shifts were 0.32 V off, where 0.25 was allowed and predicting no change gives 0.44. That supports a large change's direction, and not its size. The other quantities are unchecked. No measured shift was compared for Tm. No measured shift was compared for Zr.", "limits": "There is no silicon channel, gate metal or fixed charge, and the layer was put at the interface by hand. The potentials have no explicit long-range electrostatics. PET-MAD's energies favour large dipoles more than r²SCAN's do, so it probably exaggerates differences between layers. The slab's free faces can set its gap. The melt's height is fixed by an assumed volume for each oxide, which the added thickness mostly repeats.", "note": "This is one small glass. Its step scatters from glass to glass by 0.6 to 1.2 V, depending on the layer, so only the mean of many is a prediction. A state's shares are as our DFT code divides it among the atoms, and another division would give other shares.", "caution": "Some of these results are doubtful; see the notes after them.", "zero_of_the_shifts": "The blank only adds HfO₂ to HfO₂, which should shift nothing, yet its vacuum step lies 0.26 ± 0.05 V from that of the stack with no layer, for an unknown cause. So the zero of these shifts is unsure by about that much, and those from the blank were mostly more negative than the measured ones. This layer's mean shift is negative from the blank and positive from the stack with no layer, so the calculation doesn't show which way it moves a threshold.", "threshold_shift_of_all_cells_V": {"mean": -0.135, "standard_error": 0.071, "cells": 128, "mean_from_the_stack_with_no_layer": 0.13}, "r2SCAN": {"vacuum_step_hafnia_less_silica_eV": -1.47, "slab_gap_eV": 4.31, "highest_filled_state_shares": {"O": 0.93, "Si": 0.0, "Hf": 0.06, "Tm": 0.0, "Zr": 0.01}, "lowest_empty_state_shares": {"O": 0.4, "Si": 0.0, "Hf": 0.59, "Tm": 0.0, "Zr": 0.0}, "threshold_shift_V": 0.009, "largest_force_left_eV_per_angstrom": 0.077, "dopants": {"Tm": {"effective_coordination_number": 4.83, "oxygen_bond_angstrom": 2.185, "share_of_its_oxygens_on_Si": 0.41, "share_of_its_oxygens_on_Hf": 0.53}, "Zr": {"effective_coordination_number": 4.93, "oxygen_bond_angstrom": 2.043, "share_of_its_oxygens_on_Si": 0.18, "share_of_its_oxygens_on_Hf": 0.59}}, "Si_O_Si_bridges": 43, "oxygens_on_one_Si": 10, "O_O_bonds": 0}, "structure_from_the_learned_potentials": {"cell_angstrom": [10.5, 10.5, 29.0], "elements": "O Si O O O O O O O O O O O Si Si Si O O Si Si O O O O Si Si O Si Si O Si O Si O O O O Si O Si Si O O O Si O O O O O Si O O O O O O O Si O Si O Si O O Si Si Si Si O O O Hf O O Hf Hf O O O O O O O O O O O O Hf O O O Hf O Hf O O O O O O Hf O Hf O O Hf Hf Hf O O Hf O O O Hf Hf O O O O Hf O Hf Hf O Hf O Hf O Hf O O Hf Hf O O O Hf O O O Hf O O O Tm O Zr Tm O Tm Zr O O O Zr O O Tm O O O O Zr", "tags": "0110011100010000110011011111000110010011100000101001011000011110001100111112112222211121222111121121222111221121222211221121212211222112221112121111111111111111111111", "positions_angstrom": [[9.02, 7.674, 6.05], [9.954, 7.849, 11.346], [3.419, 7.77, 10.65], [6.569, 7.898, 8.66], [5.704, 0.952, 7.702], [3.96, 2.758, 16.687], [6.818, 6.159, 12.851], [2.404, 1.857, 9.772], [7.184, 9.766, 6.112], [5.627, 4.313, 5.484], [6.888, 3.154, 7.369], [2.043, 6.0, 13.471], [9.786, 10.264, 6.01], [10.114, 6.482, 6.388], [3.222, 9.884, 6.33], [6.782, 3.162, 5.741], [1.573, 0.262, 14.656], [3.255, 6.468, 16.119], [4.653, 4.762, 6.75], [9.652, 3.538, 6.025], [5.696, 6.085, 10.382], [0.727, 7.776, 10.346], [3.261, 10.345, 7.882], [5.926, 2.648, 9.703], [5.741, 5.476, 11.871], [2.108, 7.07, 9.943], [2.313, 9.938, 10.233], [2.264, 5.633, 15.065], [9.175, 4.836, 8.647], [6.327, 1.685, 5.25], [5.993, 0.391, 6.178], [7.267, 9.996, 10.233], [3.419, 9.264, 11.226], [0.166, 2.249, 5.883], [3.303, 5.57, 6.325], [1.545, 6.418, 18.548], [5.41, 5.811, 7.716], [2.508, 6.942, 6.742], [4.893, 9.925, 11.189], [5.78, 2.604, 11.279], [7.8, 8.745, 9.357], [2.224, 7.022, 8.335], [3.272, 8.268, 6.25], [9.987, 6.098, 7.98], [8.67, 9.215, 6.541], [1.891, 0.118, 5.709], [8.62, 7.808, 10.379], [4.352, 3.371, 7.586], [6.541, 1.361, 11.919], [10.084, 5.055, 5.578], [0.534, 0.724, 6.412], [9.584, 4.416, 10.153], [1.067, 7.062, 6.031], [3.041, 9.342, 12.82], [6.495, 3.975, 11.797], [8.748, 9.251, 8.162], [8.274, 3.358, 5.169], [9.363, 3.619, 7.608], [5.638, 2.512, 8.175], [4.231, 2.545, 11.596], [6.43, 10.262, 11.595], [4.236, 5.274, 12.376], [2.653, 2.316, 11.329], [4.597, 10.316, 5.61], [0.81, 0.624, 8.042], [6.348, 6.304, 8.916], [2.616, 5.178, 12.172], [2.755, 0.261, 13.556], [2.168, 0.381, 8.932], [7.698, 5.417, 8.911], [7.089, 9.611, 12.917], [2.164, 5.65, 10.696], [10.456, 6.506, 17.024], [2.326, 9.116, 17.808], [6.995, 0.621, 19.794], [1.915, 0.678, 23.398], [3.436, 1.935, 18.55], [6.024, 3.896, 15.274], [3.664, 7.077, 23.83], [3.664, 9.884, 23.771], [7.163, 9.886, 23.779], [7.166, 1.827, 23.829], [3.665, 4.634, 23.776], [6.955, 5.972, 19.477], [7.166, 8.633, 20.186], [3.498, 8.383, 20.05], [8.905, 4.681, 21.822], [1.577, 1.46, 19.626], [8.914, 7.402, 22.015], [8.914, 0.68, 23.401], [5.413, 9.929, 21.817], [7.177, 3.46, 20.181], [0.851, 5.233, 15.76], [7.24, 2.133, 18.479], [0.117, 8.941, 20.23], [1.915, 5.929, 23.403], [0.734, 7.98, 16.13], [5.782, 3.668, 18.076], [8.904, 9.93, 21.817], [7.53, 1.767, 16.43], [7.163, 4.637, 23.784], [5.414, 4.681, 21.822], [5.416, 0.679, 23.402], [3.999, 5.597, 18.683], [5.483, 9.856, 19.55], [0.078, 10.456, 18.212], [3.664, 1.825, 23.829], [0.166, 3.265, 22.303], [2.016, 4.789, 19.586], [3.463, 7.552, 18.126], [1.912, 4.676, 21.82], [6.024, 6.249, 16.64], [3.667, 8.514, 22.3], [1.916, 2.15, 22.011], [5.415, 7.402, 22.017], [1.912, 9.925, 21.816], [8.847, 9.948, 19.591], [8.793, 4.808, 19.643], [0.162, 9.884, 23.768], [0.166, 7.077, 23.829], [8.858, 3.681, 17.973], [9.287, 6.498, 18.756], [0.165, 8.514, 22.299], [3.685, 3.463, 20.121], [7.165, 3.27, 22.306], [1.81, 9.932, 19.64], [7.166, 7.078, 23.831], [3.666, 3.266, 22.302], [5.364, 0.986, 17.898], [7.333, 7.367, 17.972], [0.166, 1.825, 23.828], [8.913, 5.931, 23.406], [5.417, 2.152, 22.017], [3.938, 1.038, 14.378], [4.671, 4.739, 16.511], [5.416, 5.93, 23.407], [8.915, 2.154, 22.015], [0.164, 4.635, 23.774], [9.494, 9.926, 15.366], [5.482, 4.699, 19.743], [5.362, 8.376, 18.097], [1.915, 7.399, 22.013], [0.169, 3.91, 20.033], [7.164, 8.519, 22.303], [8.97, 1.622, 13.622], [1.914, 3.561, 18.073], [10.036, 9.251, 12.162], [7.262, 5.72, 14.932], [8.218, 9.111, 17.914], [8.964, 10.144, 13.552], [2.198, 2.381, 15.503], [2.144, 1.094, 17.175], [8.784, 4.887, 12.032], [8.896, 2.678, 15.254], [3.178, 4.286, 14.991], [8.752, 4.368, 14.204], [9.075, 1.509, 19.238], [0.768, 9.919, 16.391], [9.795, 6.605, 12.335], [2.158, 1.178, 12.355], [5.482, 1.713, 15.766], [8.549, 6.72, 16.317], [2.032, 3.65, 12.059], [0.11, 2.284, 16.162], [3.758, 0.393, 19.798], [0.234, 2.17, 18.306]]}, "structure_after_r2SCAN": {"cell_angstrom": [10.5, 10.5, 29.0], "elements": "O Si O O O O O O O O O O O Si Si Si O O Si Si O O O O Si Si O Si Si O Si O Si O O O O Si O Si Si O O O Si O O O O O Si O O O O O O O Si O Si O Si O O Si Si Si Si O O O Hf O O Hf Hf O O O O O O O O O O O O Hf O O O Hf O Hf O O O O O O Hf O Hf O O Hf Hf Hf O O Hf O O O Hf Hf O O O O Hf O Hf Hf O Hf O Hf O Hf O O Hf Hf O O O Hf O O O Hf O O O Tm O Zr Tm O Tm Zr O O O Zr O O Tm O O O O Zr", "tags": "0110011100010000110011011111000110010011100000101001011000011110001100111112112222211121222111121121222111221121222211221121212211222112221112121111111111111111111111", "positions_angstrom": [[9.02, 7.674, 6.05], [9.898, 7.723, 11.324], [3.388, 7.641, 10.607], [6.569, 7.898, 8.66], [5.704, 0.952, 7.702], [3.559, 2.276, 16.529], [6.688, 6.072, 12.765], [2.423, 1.814, 9.746], [7.184, 9.766, 6.112], [5.627, 4.313, 5.484], [6.888, 3.154, 7.369], [1.849, 5.775, 13.372], [9.786, 10.264, 6.01], [10.114, 6.482, 6.388], [3.222, 9.884, 6.33], [6.782, 3.162, 5.741], [0.943, -0.137, 14.346], [2.968, 5.982, 15.983], [4.653, 4.762, 6.75], [9.652, 3.538, 6.025], [5.622, 6.004, 10.326], [0.696, 7.619, 10.365], [3.261, 10.345, 7.882], [5.765, 2.575, 9.73], [5.617, 5.379, 11.797], [2.073, 6.954, 9.92], [2.271, 9.85, 10.162], [2.009, 5.199, 14.894], [9.175, 4.836, 8.647], [6.327, 1.685, 5.25], [5.993, 0.391, 6.178], [7.211, 9.954, 10.222], [3.335, 9.135, 11.159], [0.166, 2.249, 5.883], [3.303, 5.57, 6.325], [1.167, 5.748, 18.346], [5.41, 5.811, 7.716], [2.508, 6.942, 6.742], [4.808, 9.788, 11.231], [5.634, 2.471, 11.308], [7.799, 8.729, 9.35], [2.224, 7.022, 8.335], [3.272, 8.268, 6.25], [9.987, 6.098, 7.98], [8.67, 9.215, 6.541], [1.891, 0.118, 5.709], [8.589, 7.735, 10.333], [4.352, 3.371, 7.586], [6.425, 1.241, 11.928], [10.084, 5.055, 5.578], [0.534, 0.724, 6.412], [9.581, 4.37, 10.132], [1.067, 7.062, 6.031], [2.745, 9.132, 12.676], [6.331, 3.863, 11.791], [8.748, 9.251, 8.162], [8.274, 3.358, 5.169], [9.363, 3.619, 7.608], [5.638, 2.512, 8.175], [4.103, 2.327, 11.719], [6.355, 10.144, 11.583], [4.113, 5.182, 12.319], [2.535, 2.174, 11.333], [4.597, 10.316, 5.61], [0.81, 0.624, 8.042], [6.348, 6.304, 8.916], [2.503, 5.027, 12.073], [2.239, -0.014, 13.391], [2.168, 0.381, 8.932], [7.698, 5.417, 8.911], [7.001, 9.44, 12.87], [2.14, 5.488, 10.574], [10.125, 5.886, 16.824], [1.991, 8.499, 17.598], [6.574, -0.075, 19.587], [1.484, -0.076, 23.141], [3.016, 1.246, 18.298], [5.792, 3.362, 15.114], [3.233, 6.323, 23.573], [3.233, 9.13, 23.513], [6.732, 9.132, 23.521], [6.735, 1.074, 23.572], [3.234, 3.881, 23.518], [6.566, 5.274, 19.314], [6.776, 7.9, 19.921], [3.077, 7.694, 19.859], [8.474, 3.928, 21.565], [1.189, 0.787, 19.361], [8.483, 6.649, 21.757], [8.483, -0.073, 23.143], [4.982, 9.176, 21.56], [6.755, 2.737, 19.939], [0.622, 4.626, 15.548], [6.798, 1.429, 18.235], [-0.302, 8.231, 19.973], [1.484, 5.175, 23.146], [0.424, 7.343, 15.934], [5.473, 3.045, 17.815], [8.473, 9.176, 21.559], [7.103, 1.122, 16.21], [6.732, 3.883, 23.527], [4.983, 3.927, 21.564], [4.985, -0.074, 23.145], [3.612, 4.912, 18.445], [5.062, 9.188, 19.355], [-0.287, 9.788, 17.987], [3.234, 1.071, 23.571], [-0.266, 2.512, 22.045], [1.607, 4.081, 19.329], [3.085, 6.902, 17.936], [1.481, 3.923, 21.563], [5.691, 5.693, 16.53], [3.236, 7.761, 22.042], [1.484, 1.397, 21.754], [4.984, 6.648, 21.76], [1.481, 9.172, 21.558], [8.453, 9.288, 19.35], [8.372, 4.12, 19.399], [-0.268, 9.131, 23.511], [-0.265, 6.323, 23.571], [8.391, 3.057, 17.676], [8.925, 5.812, 18.578], [-0.266, 7.76, 22.041], [3.272, 2.76, 19.845], [6.734, 2.517, 22.048], [1.393, 9.253, 19.418], [6.735, 6.325, 23.574], [3.234, 2.512, 22.045], [4.926, 0.373, 17.667], [6.962, 6.755, 17.875], [-0.264, 1.072, 23.57], [8.482, 5.177, 23.148], [4.986, 1.399, 21.759], [3.358, 0.695, 14.322], [4.378, 4.18, 16.323], [4.985, 5.176, 23.149], [8.484, 1.4, 21.757], [-0.267, 3.881, 23.516], [9.168, 9.322, 15.337], [5.091, 4.002, 19.502], [4.957, 7.727, 17.93], [1.484, 6.646, 21.756], [-0.254, 3.187, 19.752], [6.733, 7.766, 22.045], [8.71, 1.351, 13.678], [1.466, 2.905, 17.785], [9.991, 9.131, 12.098], [6.917, 5.359, 14.787], [7.771, 8.528, 17.688], [8.891, 9.901, 13.549], [1.701, 2.096, 15.418], [1.747, 0.493, 16.867], [8.685, 4.757, 11.994], [8.389, 2.408, 15.272], [2.937, 3.858, 14.751], [8.458, 4.08, 14.113], [8.637, 0.838, 18.978], [0.487, 9.321, 16.174], [9.686, 6.482, 12.31], [1.824, 1.042, 12.23], [5.059, 1.182, 15.551], [8.226, 6.184, 16.2], [1.905, 3.518, 11.98], [-0.372, 1.812, 16.038], [3.342, -0.284, 19.57], [-0.201, 1.506, 18.086]]}, "notes_on_the_results": {"known_limit": "Where our DFT code holds a lanthanide's 4f shell in the core, it uses pslibrary's PAW files with an added f projector. That projector was set by agreement with VASP, so a repeat in VASP isn't wholly independent. "}, "run_times": ["melt and quench of 2 cells with the learned potential PET-MAD, 64 runs (166 atoms): 2,627 to 6,850 s each on 4 vCPUs (AMD EPYC, Intel Xeon).", "r²SCAN relaxation in our DFT code, 128 runs (166 atoms): 137 to 1,995 s each on 16 vCPUs (AMD EPYC, Intel Xeon).", "HSE06 single point in our DFT code, 4 runs (166 atoms): 693 to 1,357 s each on 16 vCPUs (AMD EPYC, Intel Xeon)."]}